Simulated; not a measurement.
{"material": "VNi₃ on ZnTe(001)", "family": "metallic compounds on III–V and II–VI semiconductors", "design": {"semiconductor": "ZnTe", "face": "(001)", "contact": "VNi3"}, "name": "VNi₃ on ZnTe(001)", "semiconductor": "ZnTe", "semiconductor_face": "(001)", "contact": "VNi3", "contact_structure": "relaxed from COD 1537762", "contact_space_group": "I4/mmm", "spin": "none, so any magnetic order is left out", "terminating_element": null, "segregated_element": null, "method": "Periodic cells of alternating semiconductor and contact, each with two interfaces and its own orientation of the contact, which takes the strain. The learned potential PET-MAD chose each cell's endings and arrangement. Our DFT code then relaxed all but the semiconductor's middle in r²SCAN (PAW, 480 eV). A barrier joins r²SCAN's Fermi level to the bulk's HSE06 band edges through the electrostatic potential in that middle, with spin–orbit coupling in the valence edge. It and the interface energy are means of the cell's two interfaces. The interface energy is against the bulk semiconductor and the strained contact, whose strain energy is the learned potential's, at the chemical potentials given, which are in the middle of any range that is left free, and against the pure element for any added atoms. That with no reservoir has each cell at the potentials that favour it least, of those that the two crystals allow. A relaxation has settled once its forces are under 0.12 eV/Å and the next step promises under 0.03 eV, or once they are under 0.35 eV/Å and two steps have gained under 0.03 eV.", "check_against_measurements": {"summary": "This method failed its comparison with measurements on such contacts. Against 47 published barriers of cleanly laid contacts on III–V crystals, nearly all pure metals and two on an antimony-covered face, it was 0.30 eV off (root mean square), and 0.19 eV too low on average. The difference between two contacts on one crystal was 0.22 eV off, which is worse than the 0.17 eV of predicting none, though the difference between two semiconductors under one metal did beat that. These compounds, the ordered alloys and interface energies are unchecked. So these values are this method's, and aren't known to be a real contact's.", "properties": {}}, "notes": ["every interface is clean and at 0 K; the search lets the outer 3 to 4 Å of each crystal mix, which for a reactive metal can take up most or all of the contact, as that may be only 11 Å thick", "the search is short and can miss the lowest arrangement, and the barriers have no image lowering or band bending", "the k-mesh is shifted to leave out the zone's centre, so states at a band's very edge aren't sampled; a negative barrier means that the Fermi level lies in the band, and its size is rough", "VASP supplied the band edges' small steps from the k-mesh to the true extrema, and the spin–orbit shift", "the comparison with measurements above has no II–VI crystal; in a separate one, electron barriers on ZnS, ZnTe and CdTe were nearly 0.4 eV too low"], "caution": "Some of these results are doubtful; see the notes after them.", "electron_barrier_eV": 1.32, "hole_barrier_eV": 0.64, "hse06_band_gap_eV": 1.96, "interface_energy_J_per_m2": 1.27, "interface_energy_with_no_reservoir_J_per_m2": 1.7, "values_are": "means over the cells", "cells_without_a_result": 0, "barrier_standard_error_eV": 0.11, "barrier_standard_error_is": "from the difference between a cell's two interfaces", "chemical_potentials_against_the_elements_eV": {"Zn": -0.57, "Te": -0.57, "V": -0.45, "Ni": -0.15}, "cells": [{"contact_face": "(101)", "contact_strains_percent": [2.8, -1.5], "area_angstrom2": 112.2, "formula": "Ni103Te54V32Zn47", "electron_barrier_eV": 1.33, "hole_barrier_eV": 0.63, "interface_energy_J_per_m2": 1.19, "rough_electron_barriers_at_the_semiconductors_upper_and_lower_faces_from_the_field_in_its_middle_eV": [1.1, 1.55], "k_mesh": [4, 2, 1], "largest_force_eV_per_angstrom": 0.045, "relaxation_settled": true, "thickest_mixed_layer_angstrom": 0.0, "contact_atoms": 135, "contact_atoms_over_3.6_angstrom_from_the_semiconductors": 83, "structure_from_the_learned_potential": {"lattice_angstrom": [[4.324, 8.647, 0.0], [-8.647, 8.647, 0.0], [2.415, -3.12, 39.154]], "species": ["Ni", "Ni", "Ni", "Ni", "Ni", "Ni", "Ni", "Ni", "Ni", "Ni", "Ni", "Ni", "Ni", "Ni", "Ni", "Ni", "V", "V", "V", "V", "V", "V", "V", "V", "Ni", "Ni", "Ni", "Ni", "Ni", "Ni", "Ni", "Ni", "Ni", "Ni", "Ni", "Ni", "Ni", "Ni", "Ni", "Te", "Te", "Te", "Te", "Te", "Te", "Zn", "Zn", "Zn", "Zn", "Te", "Te", "Zn", "Te", "Te", "Te", "Te", "Zn", "Zn", "Zn", "Zn", "Zn", "Zn", "Te", "Te", "Te", "Te", "Te", "Te", "Zn", "Zn", "Zn", "Zn", "Zn", "Zn", "Te", "Te", "Te", "Te", "Te", "Te", "Zn", "Zn", "Zn", "Zn", "Zn", "Zn", "Te", "Te", "Te", "Te", "Te", "Te", "Zn", "Zn", "Zn", "Zn", "Zn", "Zn", "Te", "Te", "Te", "Te", "Te", "Te", "Zn", "Zn", "Zn", "Zn", "Zn", "Zn", "Te", "Te", "Te", "Te", "Te", "Te", "Zn", "Zn", "Zn", "Zn", "Zn", "Zn", "Te", "Te", "Te", "Te", "Te", "Te", "Zn", "Zn", "Zn", "Zn", "Te", "Te", "Te", "Te", "Te", "Te", "Zn", "Zn", "Ni", "Ni", "Ni", "Ni", "Ni", "Ni", "Ni", "Ni", "Ni", "Ni", "Ni", "Ni", "Ni", "Ni", "Ni", "Ni", "V", "V", "V", "V", "V", "V", "V", "V", "Ni", "Ni", "Ni", "Ni", "Ni", "Ni", "Ni", "Ni", "Ni", "Ni", "Ni", "Ni", "Ni", "Ni", "Ni", "Ni", "Ni", "Ni", "Ni", "Ni", "Ni", "Ni", "Ni", "Ni", "V", "V", "V", "V", "V", "V", "V", "V", "Ni", "Ni", "Ni", "Ni", "Ni", "Ni", "Ni", "Ni", "Ni", "Ni", "Ni", "Ni", "Ni", "Ni", "Ni", "Ni", "Ni", "Ni", "Ni", "Ni", "Ni", "Ni", "Ni", "Ni", "V", "V", "V", "V", "V", "V", "V", "V", "Ni", "Ni", "Ni", "Ni", "Ni", "Ni", "Ni", "Ni"], "cartesian_positions_angstrom": [[0.053, 6.02, -17.095], [2.777, 8.197, -17.066], [-2.67, 3.848, -17.066], [-4.8, 12.522, -17.058], [-7.505, 10.351, -17.057], [-1.037, 10.351, -17.054], [-3.731, 8.177, -17.042], [-2.103, 14.653, -17.029], [1.496, 4.088, -16.326], [0.437, 8.423, -16.317], [-2.289, 6.218, -16.314], [-1.193, 1.933, -16.297], [-4.424, 14.912, -16.289], [-0.682, 12.728, -16.278], [-6.052, 8.414, -16.259], [-3.37, 10.583, -16.251], [-0.818, 4.287, -15.583], [1.882, 6.474, -15.582], [-4.582, 6.458, -15.554], [-8.352, 8.656, -15.534], [0.786, 10.776, -15.533], [-2.999, 12.907, -15.502], [-1.911, 8.645, -15.502], [-5.682, 10.827, -15.466], [-0.486, 6.758, -14.796], [-5.404, 13.21, -14.762], [2.258, 8.911, -14.744], [-3.21, 4.515, -14.723], [0.666, 2.451, -14.716], [-2.605, 15.329, -14.704], [-1.578, 11.009, -14.699], [-4.191, 8.914, -14.669], [0.912, 4.858, -14.008], [-2.793, 6.974, -13.962], [-5.011, 15.668, -13.956], [-0.158, 9.081, -13.94], [-1.734, 2.666, -13.914], [-6.519, 9.205, -13.882], [-3.994, 11.265, -13.828], [-3.697, 13.706, -12.987], [-5.111, 7.11, -12.977], [-1.404, 5.094, -12.981], [1.279, 7.221, -12.964], [-0.211, 0.828, -12.923], [0.193, 11.376, -12.894], [-2.443, 9.394, -12.885], [-6.335, 11.814, -12.879], [-4.908, 9.916, -11.998], [1.934, 10.853, -10.43], [-6.493, 12.925, -10.276], [-2.215, 8.617, -10.224], [-6.248, 6.482, -10.254], [-2.063, 12.693, -9.864], [2.165, 8.454, -9.827], [-6.472, 8.93, -9.826], [-2.245, 4.576, -9.723], [-4.416, 12.894, -8.607], [0.125, 4.316, -8.558], [-0.137, 8.619, -8.512], [-4.176, 8.731, -8.458], [4.241, 8.697, -8.233], [-0.036, 12.952, -8.181], [0.01, 2.247, -6.851], [-0.001, 6.466, -6.923], [-0.011, 10.716, -6.835], [-4.322, 6.572, -6.849], [-4.32, 10.848, -6.877], [-4.322, 15.061, -6.923], [-6.486, 6.486, -5.35], [-6.486, 10.809, -5.35], [2.162, 6.486, -5.35], [-2.162, 2.162, -5.35], [-2.162, 6.486, -5.35], [-2.162, 10.809, -5.35], [-6.486, 8.647, -3.822], [-6.486, 12.971, -3.822], [2.162, 8.647, -3.822], [-2.162, 4.324, -3.822], [-2.162, 8.647, -3.822], [-2.162, 12.971, -3.822], [-4.324, 4.324, -2.293], [-4.324, 8.647, -2.293], [-4.324, 12.971, -2.293], [4.324, 8.647, -2.293], [0.0, 4.324, -2.293], [0.0, 8.647, -2.293], [-4.324, 6.486, -0.764], [-4.324, 10.809, -0.764], [-4.324, 15.133, -0.764], [0.0, 2.162, -0.764], [0.0, 6.486, -0.764], [0.0, 10.809, -0.764], [-2.162, 2.162, 0.764], [-2.162, 6.486, 0.764], [-2.162, 10.809, 0.764], [-6.486, 6.486, 0.764], [-6.486, 10.809, 0.764], [2.162, 6.486, 0.764], [-2.162, 4.324, 2.293], [-2.162, 8.647, 2.293], [-2.162, 12.971, 2.293], [-6.486, 8.647, 2.293], [-6.486, 12.971, 2.293], [2.162, 8.647, 2.293], [4.324, 8.647, 3.822], [0.0, 4.324, 3.822], [0.0, 8.647, 3.822], [0.0, 12.971, 3.822], [-4.324, 8.647, 3.822], [-4.324, 12.971, 3.822], [0.0, 2.162, 5.35], [0.0, 6.486, 5.35], [0.0, 10.809, 5.35], [-4.324, 6.486, 5.35], [-4.324, 10.809, 5.35], [-4.324, 15.133, 5.35], [-6.479, 6.3, 6.897], [-6.467, 10.78, 6.773], [2.163, 6.626, 6.802], [2.151, 10.833, 6.853], [-2.174, 6.535, 6.916], [-2.172, 10.806, 7.016], [-2.581, 4.337, 8.342], [-6.132, 8.609, 8.277], [-6.471, 12.997, 8.262], [2.041, 8.68, 8.429], [-1.918, 8.621, 8.608], [-2.252, 12.942, 8.672], [-8.524, 8.604, 9.051], [-0.212, 4.366, 9.058], [-4.525, 13.086, 10.079], [-4.057, 8.667, 10.085], [-4.432, 6.29, 11.646], [-5.43, 10.764, 11.644], [0.877, 10.551, 11.666], [2.039, 6.366, 11.676], [-0.6, 4.108, 11.737], [-8.192, 8.483, 11.748], [-1.703, 8.473, 11.787], [-2.672, 12.801, 11.826], [-5.032, 13.157, 12.535], [-4.045, 8.787, 12.575], [-2.982, 4.368, 12.688], [-2.444, 15.191, 12.701], [0.846, 2.226, 12.702], [-0.296, 6.525, 12.718], [2.411, 8.713, 12.723], [-1.388, 10.845, 12.738], [-2.656, 6.828, 13.472], [1.188, 4.634, 13.499], [-3.706, 11.175, 13.497], [-1.582, 2.451, 13.509], [0.037, 8.913, 13.501], [-4.8, 15.457, 13.524], [-6.41, 8.977, 13.53], [-1.02, 13.282, 13.524], [-2.294, 9.216, 14.272], [-4.984, 7.074, 14.291], [0.39, 11.37, 14.298], [-3.352, 13.542, 14.298], [-6.035, 11.407, 14.314], [1.477, 7.055, 14.327], [-1.22, 4.912, 14.33], [-0.136, 0.586, 14.356], [-5.673, 13.754, 15.046], [-4.597, 9.43, 15.043], [0.26, 2.955, 15.06], [-0.844, 7.265, 15.057], [-1.912, 11.599, 15.069], [-3.519, 5.106, 15.07], [-7.308, 7.278, 15.078], [1.867, 9.429, 15.083], [-6.93, 9.682, 15.832], [0.63, 5.339, 15.836], [-2.078, 3.176, 15.835], [-3.163, 7.499, 15.828], [-0.465, 9.658, 15.836], [3.322, 7.502, 15.844], [-1.529, 14.0, 15.838], [-4.234, 11.83, 15.84], [-0.092, 12.06, 16.626], [0.977, 7.733, 16.63], [-3.872, 14.224, 16.62], [-2.795, 9.895, 16.614], [-1.713, 5.575, 16.633], [-0.633, 1.257, 16.63], [-6.572, 12.068, 16.62], [-5.492, 7.745, 16.618], [1.345, 10.133, 17.41], [2.437, 5.807, 17.408], [-2.421, 12.299, 17.41], [-1.353, 7.97, 17.408], [-0.266, 3.648, 17.406], [-7.832, 7.975, 17.404], [-5.124, 10.135, 17.402], [-4.047, 5.812, 17.406], [-2.6, 3.883, 18.188], [2.797, 8.206, 18.184], [-2.054, 14.699, 18.18], [-0.981, 10.368, 18.183], [0.1, 6.042, 18.19], [-7.463, 10.372, 18.179], [-4.756, 12.534, 18.183], [-3.678, 8.206, 18.179], [-0.609, 12.774, 18.967], [0.458, 8.443, 18.968], [-4.397, 14.934, 18.96], [-3.312, 10.608, 18.958], [-2.237, 6.285, 18.978], [-1.161, 1.959, 18.962], [1.548, 4.124, 18.968], [-6.018, 8.447, 18.955], [0.822, 10.842, 19.752], [1.908, 6.516, 19.75], [-2.943, 13.012, 19.745], [-1.878, 8.68, 19.75], [-0.794, 4.355, 19.752], [-8.364, 8.68, 19.736], [-5.651, 10.842, 19.733], [-4.57, 6.522, 19.751], [2.264, 8.911, 20.521], [-5.283, 13.245, 20.517], [-1.501, 11.082, 20.525], [-0.431, 6.755, 20.53], [0.65, 2.426, 20.512], [-2.58, 15.405, 20.521], [-4.208, 8.914, 20.511], [-3.124, 4.591, 20.539], [-1.687, 2.652, 21.296], [-4.92, 15.642, 21.299], [-1.119, 13.476, 21.312], [-0.067, 9.142, 21.307], [1.019, 4.827, 21.314], [-6.55, 9.145, 21.281], [-3.829, 11.317, 21.29], [-2.757, 6.994, 21.332]]}, "structure_relaxed_in_r2scan": {"lattice_angstrom": [[4.324, 8.647, 0.0], [-8.647, 8.647, 0.0], [2.411, -3.113, 39.145]], "species": ["Ni", "Ni", "Ni", "Ni", "Ni", "Ni", "Ni", "Ni", "Ni", "Ni", "Ni", "Ni", "Ni", "Ni", "Ni", "Ni", "V", "V", "V", "V", "V", "V", "V", "V", "Ni", "Ni", "Ni", "Ni", "Ni", "Ni", "Ni", "Ni", "Ni", "Ni", "Ni", "Ni", "Ni", "Ni", "Ni", "Te", "Te", "Te", "Te", "Te", "Te", "Zn", "Zn", "Zn", "Zn", "Te", "Te", "Zn", "Te", "Te", "Te", "Te", "Zn", "Zn", "Zn", "Zn", "Zn", "Zn", "Te", "Te", "Te", "Te", "Te", "Te", "Zn", "Zn", "Zn", "Zn", "Zn", "Zn", "Te", "Te", "Te", "Te", "Te", "Te", "Zn", "Zn", "Zn", "Zn", "Zn", "Zn", "Te", "Te", "Te", "Te", "Te", "Te", "Zn", "Zn", "Zn", "Zn", "Zn", "Zn", "Te", "Te", "Te", "Te", "Te", "Te", "Zn", "Zn", "Zn", "Zn", "Zn", "Zn", "Te", "Te", "Te", "Te", "Te", "Te", "Zn", "Zn", "Zn", "Zn", "Zn", "Zn", "Te", "Te", "Te", "Te", "Te", "Te", "Zn", "Zn", "Zn", "Zn", "Te", "Te", "Te", "Te", "Te", "Te", "Zn", "Zn", "Ni", "Ni", "Ni", "Ni", "Ni", "Ni", "Ni", "Ni", "Ni", "Ni", "Ni", "Ni", "Ni", "Ni", "Ni", "Ni", "V", "V", "V", "V", "V", "V", "V", "V", "Ni", "Ni", "Ni", "Ni", "Ni", "Ni", "Ni", "Ni", "Ni", "Ni", "Ni", "Ni", "Ni", "Ni", "Ni", "Ni", "Ni", "Ni", "Ni", "Ni", "Ni", "Ni", "Ni", "Ni", "V", "V", "V", "V", "V", "V", "V", "V", "Ni", "Ni", "Ni", "Ni", "Ni", "Ni", "Ni", "Ni", "Ni", "Ni", "Ni", "Ni", "Ni", "Ni", "Ni", "Ni", "Ni", "Ni", "Ni", "Ni", "Ni", "Ni", "Ni", "Ni", "V", "V", "V", "V", "V", "V", "V", "V", "Ni", "Ni", "Ni", "Ni", "Ni", "Ni", "Ni", "Ni"], "cartesian_positions_angstrom": [[0.056, 6.014, -17.081], [2.779, 8.196, -17.055], [-2.668, 3.849, -17.058], [-4.799, 12.515, -17.051], [-7.5, 10.346, -17.051], [-1.036, 10.344, -17.052], [-3.731, 8.169, -17.028], [-2.101, 14.648, -17.03], [1.491, 4.084, -16.298], [0.447, 8.421, -16.295], [-2.284, 6.217, -16.299], [-1.185, 1.928, -16.271], [-4.417, 14.907, -16.272], [-0.676, 12.717, -16.251], [-6.04, 8.409, -16.238], [-3.374, 10.575, -16.227], [-0.823, 4.282, -15.583], [1.891, 6.47, -15.589], [-4.589, 6.441, -15.568], [-8.352, 8.645, -15.54], [0.79, 10.777, -15.541], [-2.983, 12.919, -15.513], [-1.91, 8.65, -15.507], [-5.685, 10.829, -15.468], [-0.476, 6.765, -14.769], [-5.395, 13.21, -14.744], [2.274, 8.909, -14.702], [-3.218, 4.5, -14.685], [0.658, 2.443, -14.691], [-2.614, 15.345, -14.676], [-1.576, 10.987, -14.693], [-4.192, 8.911, -14.627], [0.916, 4.861, -13.998], [-2.784, 6.983, -13.972], [-5.006, 15.663, -13.939], [-0.148, 9.094, -13.948], [-1.746, 2.655, -13.888], [-6.527, 9.212, -13.896], [-4.004, 11.268, -13.834], [-3.687, 13.69, -12.996], [-5.089, 7.116, -13.0], [-1.406, 5.111, -12.995], [1.276, 7.23, -12.965], [-0.194, 0.845, -12.908], [0.156, 11.395, -12.902], [-2.425, 9.375, -12.878], [-6.336, 11.827, -12.868], [-4.935, 9.896, -12.001], [1.964, 10.841, -10.618], [-6.5, 12.918, -10.274], [-2.232, 8.581, -10.236], [-6.256, 6.488, -10.226], [-2.068, 12.693, -9.862], [2.165, 8.466, -9.843], [-6.466, 8.946, -9.839], [-2.25, 4.535, -9.74], [-4.411, 12.907, -8.605], [0.102, 4.313, -8.564], [-0.122, 8.631, -8.525], [-4.182, 8.732, -8.45], [4.215, 8.71, -8.231], [-0.034, 12.937, -8.185], [0.011, 2.251, -6.846], [-0.003, 6.472, -6.928], [-0.013, 10.71, -6.832], [-4.322, 6.562, -6.854], [-4.318, 10.851, -6.876], [-4.323, 15.07, -6.926], [-6.486, 6.486, -5.35], [-6.486, 10.809, -5.35], [2.162, 6.486, -5.35], [-2.162, 2.162, -5.35], [-2.162, 6.486, -5.35], [-2.162, 10.809, -5.35], [-6.486, 8.647, -3.822], [-6.486, 12.971, -3.822], [2.162, 8.647, -3.822], [-2.162, 4.324, -3.822], [-2.162, 8.647, -3.822], [-2.162, 12.971, -3.822], [-4.324, 4.324, -2.293], [-4.324, 8.647, -2.293], [-4.324, 12.971, -2.293], [4.324, 8.647, -2.293], [0.0, 4.324, -2.293], [0.0, 8.647, -2.293], [-4.324, 6.486, -0.764], [-4.324, 10.809, -0.764], [-4.324, 15.133, -0.764], [0.0, 2.162, -0.764], [0.0, 6.486, -0.764], [0.0, 10.809, -0.764], [-2.162, 2.162, 0.764], [-2.162, 6.486, 0.764], [-2.162, 10.809, 0.764], [-6.486, 6.486, 0.764], [-6.486, 10.809, 0.764], [2.162, 6.486, 0.764], [-2.162, 4.324, 2.293], [-2.162, 8.647, 2.293], [-2.162, 12.971, 2.293], [-6.486, 8.647, 2.293], [-6.486, 12.971, 2.293], [2.162, 8.647, 2.293], [4.324, 8.647, 3.822], [0.0, 4.324, 3.822], [0.0, 8.647, 3.822], [0.0, 12.971, 3.822], [-4.324, 8.647, 3.822], [-4.324, 12.971, 3.822], [0.0, 2.162, 5.35], [0.0, 6.486, 5.35], [0.0, 10.809, 5.35], [-4.324, 6.486, 5.35], [-4.324, 10.809, 5.35], [-4.324, 15.133, 5.35], [-6.48, 6.305, 6.904], [-6.468, 10.783, 6.781], [2.166, 6.641, 6.803], [2.154, 10.837, 6.855], [-2.172, 6.52, 6.924], [-2.172, 10.805, 7.023], [-2.559, 4.333, 8.353], [-6.152, 8.613, 8.29], [-6.46, 13.007, 8.258], [2.033, 8.688, 8.427], [-1.916, 8.616, 8.615], [-2.237, 12.938, 8.676], [-8.536, 8.616, 9.083], [-0.19, 4.381, 9.094], [-4.52, 13.099, 10.071], [-4.056, 8.685, 10.086], [-4.44, 6.305, 11.662], [-5.416, 10.79, 11.643], [0.878, 10.543, 11.695], [2.043, 6.347, 11.693], [-0.591, 4.111, 11.754], [-8.192, 8.482, 11.768], [-1.71, 8.472, 11.773], [-2.661, 12.795, 11.813], [-4.997, 13.161, 12.548], [-4.044, 8.778, 12.578], [-2.98, 4.369, 12.699], [-2.447, 15.181, 12.717], [0.848, 2.224, 12.7], [-0.298, 6.537, 12.72], [2.405, 8.701, 12.729], [-1.389, 10.838, 12.739], [-2.662, 6.826, 13.459], [1.193, 4.637, 13.48], [-3.707, 11.166, 13.485], [-1.592, 2.441, 13.491], [0.035, 8.916, 13.484], [-4.801, 15.464, 13.507], [-6.413, 8.971, 13.526], [-1.015, 13.29, 13.508], [-2.296, 9.214, 14.269], [-4.986, 7.068, 14.322], [0.395, 11.382, 14.326], [-3.342, 13.532, 14.302], [-6.034, 11.395, 14.313], [1.478, 7.059, 14.344], [-1.219, 4.91, 14.347], [-0.134, 0.585, 14.372], [-5.67, 13.76, 15.032], [-4.602, 9.439, 15.033], [0.253, 2.959, 15.048], [-0.847, 7.265, 15.039], [-1.912, 11.601, 15.051], [-3.521, 5.114, 15.063], [-7.323, 7.276, 15.071], [1.862, 9.434, 15.075], [-6.929, 9.678, 15.834], [0.628, 5.343, 15.83], [-2.077, 3.178, 15.844], [-3.158, 7.504, 15.839], [-0.472, 9.657, 15.833], [3.316, 7.505, 15.852], [-1.528, 13.993, 15.846], [-4.23, 11.827, 15.843], [-0.097, 12.064, 16.619], [0.968, 7.741, 16.618], [-3.876, 14.23, 16.611], [-2.798, 9.905, 16.604], [-1.714, 5.584, 16.622], [-0.634, 1.264, 16.619], [-6.575, 12.076, 16.603], [-5.498, 7.748, 16.607], [1.342, 10.138, 17.417], [2.434, 5.814, 17.411], [-2.429, 12.302, 17.415], [-1.357, 7.983, 17.415], [-0.268, 3.661, 17.417], [-7.837, 7.981, 17.416], [-5.124, 10.144, 17.406], [-4.049, 5.818, 17.414], [-2.604, 3.889, 18.189], [2.789, 8.214, 18.186], [-2.058, 14.701, 18.179], [-0.983, 10.373, 18.182], [0.098, 6.047, 18.189], [-7.465, 10.38, 18.175], [-4.76, 12.539, 18.181], [-3.684, 8.21, 18.177], [-0.613, 12.777, 18.966], [0.453, 8.442, 18.97], [-4.398, 14.936, 18.959], [-3.314, 10.606, 18.957], [-2.238, 6.288, 18.977], [-1.16, 1.96, 18.96], [1.549, 4.123, 18.964], [-6.021, 8.448, 18.955], [0.824, 10.845, 19.748], [1.91, 6.519, 19.75], [-2.943, 13.01, 19.743], [-1.879, 8.682, 19.747], [-0.791, 4.359, 19.753], [-8.364, 8.684, 19.737], [-5.65, 10.843, 19.736], [-4.569, 6.525, 19.749], [2.263, 8.913, 20.511], [-5.282, 13.244, 20.51], [-1.498, 11.078, 20.518], [-0.429, 6.752, 20.528], [0.655, 2.428, 20.503], [-2.576, 15.404, 20.512], [-4.206, 8.911, 20.51], [-3.122, 4.593, 20.529], [-1.685, 2.653, 21.3], [-4.918, 15.647, 21.307], [-1.117, 13.479, 21.319], [-0.068, 9.141, 21.315], [1.025, 4.824, 21.319], [-6.552, 9.144, 21.291], [-3.829, 11.317, 21.301], [-2.754, 6.99, 21.338]]}}, {"contact_face": "(001)", "contact_strains_percent": [-2.1, -2.1], "area_angstrom2": 93.5, "formula": "Ni112Te46V32Zn40", "electron_barrier_eV": 1.31, "hole_barrier_eV": 0.64, "interface_energy_J_per_m2": 1.36, "k_mesh": [4, 4, 1], "largest_force_eV_per_angstrom": 0.051, "relaxation_settled": true, "thickest_mixed_layer_angstrom": 0.0, "contact_atoms": 144, "contact_atoms_over_3.6_angstrom_from_the_semiconductors": 103, "structure_from_the_learned_potential": {"lattice_angstrom": [[4.324, 8.647, 0.0], [-8.647, 4.324, 0.0], [-2.02, -2.25, 42.84]], "species": ["V", "V", "V", "V", "Ni", "V", "V", "V", "V", "Ni", "Ni", "Ni", "Ni", "Ni", "Ni", "Ni", "Ni", "Ni", "Ni", "Ni", "Ni", "Ni", "Ni", "Ni", "Ni", "Ni", "Ni", "Ni", "Ni", "Ni", "Ni", "Ni", "Te", "Te", "Te", "Te", "Zn", "Zn", "Zn", "Te", "Zn", "Zn", "Te", "Te", "Te", "Te", "Te", "Zn", "Zn", "Zn", "Zn", "Zn", "Te", "Te", "Te", "Te", "Te", "Zn", "Zn", "Zn", "Zn", "Zn", "Te", "Te", "Te", "Te", "Te", "Zn", "Zn", "Zn", "Zn", "Zn", "Te", "Te", "Te", "Te", "Te", "Zn", "Zn", "Zn", "Zn", "Zn", "Te", "Te", "Te", "Te", "Te", "Zn", "Zn", "Zn", "Zn", "Zn", "Te", "Te", "Te", "Te", "Te", "Zn", "Zn", "Zn", "Zn", "Zn", "Te", "Te", "Te", "Te", "Te", "Zn", "Zn", "Zn", "Te", "Te", "Te", "Te", "Te", "Te", "Zn", "Zn", "Ni", "Ni", "Ni", "Ni", "Ni", "Ni", "Ni", "Ni", "Ni", "Ni", "Ni", "Ni", "Ni", "Ni", "Ni", "Ni", "Ni", "Ni", "Ni", "Ni", "Ni", "V", "Ni", "V", "Ni", "V", "Ni", "V", "V", "V", "V", "V", "Ni", "Ni", "Ni", "Ni", "Ni", "Ni", "Ni", "Ni", "Ni", "Ni", "Ni", "Ni", "Ni", "Ni", "Ni", "Ni", "Ni", "Ni", "Ni", "Ni", "Ni", "Ni", "Ni", "Ni", "V", "V", "V", "V", "V", "V", "V", "V", "Ni", "Ni", "Ni", "Ni", "Ni", "Ni", "Ni", "Ni", "Ni", "Ni", "Ni", "Ni", "Ni", "Ni", "Ni", "Ni", "Ni", "Ni", "Ni", "Ni", "Ni", "Ni", "Ni", "Ni", "V", "V", "V", "V", "V", "V", "V", "V", "Ni", "Ni", "Ni", "Ni", "Ni", "Ni", "Ni", "Ni", "Ni", "Ni", "Ni", "Ni", "Ni", "Ni", "Ni", "Ni"], "cartesian_positions_angstrom": [[-4.414, 4.482, -16.486], [2.07, 6.654, -16.482], [-5.497, 7.738, -16.481], [-3.322, 12.064, -16.476], [-6.586, 5.574, -16.469], [-2.252, 8.808, -16.459], [1.01, 9.882, -16.446], [-1.174, 5.538, -16.443], [-0.092, 2.326, -16.44], [-3.314, 6.668, -16.443], [-4.385, 9.896, -16.44], [0.995, 4.491, -16.437], [-1.167, 10.943, -16.436], [3.152, 8.812, -16.433], [-0.12, 7.728, -16.432], [-2.244, 3.402, -16.418], [-5.026, 6.102, -14.776], [-6.032, 3.999, -14.736], [-6.04, 9.372, -14.721], [0.45, 6.061, -14.709], [-8.184, 5.032, -14.705], [-3.827, 2.862, -14.705], [-4.964, 11.577, -14.706], [1.536, 8.258, -14.7], [-7.112, 7.217, -14.691], [-2.808, 4.992, -14.678], [-2.785, 10.464, -14.659], [-3.889, 8.286, -14.655], [-1.733, 7.164, -14.644], [-0.628, 9.333, -14.644], [-1.716, 1.756, -14.632], [-0.635, 3.942, -14.627], [-3.584, 6.507, -12.865], [-1.055, 11.121, -12.871], [-4.508, 10.056, -12.839], [0.004, 7.571, -12.819], [-2.351, 3.46, -12.809], [1.205, 4.736, -12.806], [2.874, 8.517, -12.697], [0.212, 2.13, -12.622], [-6.682, 6.469, -10.5], [-2.227, 6.552, -10.475], [2.255, 8.732, -10.068], [2.086, 4.604, -10.026], [-2.184, 4.075, -10.032], [-6.461, 4.086, -9.877], [-2.16, 8.948, -9.847], [0.105, 8.64, -8.492], [4.288, 8.642, -8.452], [-0.01, 4.296, -8.41], [-4.333, 4.267, -8.366], [-4.323, 8.719, -8.366], [0.032, 10.762, -6.861], [-4.329, 6.49, -6.915], [-4.344, 10.851, -6.846], [0.005, 2.153, -6.884], [-0.007, 6.485, -6.915], [2.162, 6.486, -5.35], [-2.162, 2.162, -5.35], [-2.162, 6.486, -5.35], [-2.162, 10.809, -5.35], [-6.486, 6.486, -5.35], [2.162, 8.647, -3.822], [-2.162, 4.324, -3.822], [-2.162, 8.647, -3.822], [-6.486, 4.324, -3.822], [-6.486, 8.647, -3.822], [-4.324, 8.647, -2.293], [0.0, 0.0, -2.293], [0.0, 4.324, -2.293], [0.0, 8.647, -2.293], [-4.324, 4.324, -2.293], [-4.324, 10.809, -0.764], [0.0, 2.162, -0.764], [0.0, 6.486, -0.764], [0.0, 10.809, -0.764], [-4.324, 6.486, -0.764], [-2.162, 6.486, 0.764], [-2.162, 10.809, 0.764], [-6.486, 6.486, 0.764], [2.162, 6.486, 0.764], [-2.162, 2.162, 0.764], [-2.162, 8.647, 2.293], [-6.486, 4.324, 2.293], [-6.486, 8.647, 2.293], [2.162, 8.647, 2.293], [-2.162, 4.324, 2.293], [0.0, 4.324, 3.822], [0.0, 8.647, 3.822], [-4.324, 4.324, 3.822], [-4.324, 8.647, 3.822], [-8.647, 4.324, 3.822], [0.0, 6.486, 5.35], [0.0, 10.809, 5.35], [-4.324, 6.486, 5.35], [-4.324, 10.809, 5.35], [0.0, 2.162, 5.35], [-6.481, 6.323, 6.794], [2.162, 6.592, 6.891], [-2.168, 2.201, 6.932], [-2.166, 6.533, 6.891], [-2.173, 10.77, 6.891], [2.146, 4.254, 8.206], [-2.319, 4.381, 8.385], [-6.152, 4.28, 8.409], [-2.075, 8.659, 8.474], [2.016, 8.671, 8.724], [-8.495, 4.494, 9.188], [-0.068, 4.381, 9.569], [-4.349, 8.474, 9.638], [-4.263, 6.58, 11.754], [-7.788, 5.627, 11.788], [-5.525, 9.959, 11.797], [-0.785, 7.493, 11.826], [-2.087, 10.885, 11.832], [-3.025, 3.193, 11.847], [2.173, 8.709, 11.876], [0.067, 4.415, 11.933], [-5.92, 6.039, 13.622], [-2.619, 7.096, 13.63], [-6.995, 3.896, 13.633], [-3.745, 10.35, 13.647], [-1.542, 9.238, 13.649], [-3.722, 4.932, 13.647], [-4.815, 8.204, 13.651], [-4.794, 2.781, 13.664], [-0.536, 0.624, 13.716], [1.665, 4.94, 13.742], [-2.642, 1.656, 13.735], [0.635, 8.173, 13.737], [0.568, 2.811, 13.747], [2.751, 7.138, 13.74], [-1.547, 3.859, 13.746], [-0.462, 5.985, 13.763], [-4.268, 6.565, 15.392], [-2.112, 10.89, 15.398], [-7.488, 5.47, 15.445], [-1.053, 7.653, 15.454], [-5.314, 9.795, 15.458], [-5.356, 4.41, 15.457], [-3.22, 3.326, 15.458], [-3.184, 8.72, 15.462], [0.057, 4.398, 15.475], [-6.426, 7.642, 15.478], [2.218, 8.726, 15.477], [-2.118, 5.478, 15.482], [-4.266, 11.972, 15.481], [0.047, 9.8, 15.488], [-1.032, 2.237, 15.509], [1.142, 6.558, 15.513], [0.589, 8.184, 17.29], [1.684, 4.937, 17.29], [-3.719, 10.346, 17.278], [-2.655, 7.102, 17.278], [-1.575, 3.861, 17.288], [-0.48, 0.616, 17.289], [-5.884, 6.022, 17.277], [-4.822, 2.781, 17.277], [-2.656, 1.699, 17.291], [2.766, 7.1, 17.292], [-6.967, 3.858, 17.278], [-1.573, 9.268, 17.28], [-0.491, 6.021, 17.289], [0.601, 2.776, 17.289], [-4.802, 8.179, 17.279], [-3.738, 4.945, 17.278], [0.05, 9.806, 19.108], [1.137, 6.562, 19.107], [-4.265, 11.967, 19.109], [-3.187, 8.724, 19.107], [-2.111, 5.481, 19.107], [-1.027, 2.24, 19.108], [-6.427, 7.643, 19.108], [-5.351, 4.402, 19.107], [-2.108, 10.885, 19.105], [-1.031, 7.641, 19.103], [2.216, 8.723, 19.107], [-5.345, 9.802, 19.104], [-4.27, 6.561, 19.105], [-3.195, 3.319, 19.103], [0.054, 4.398, 19.106], [-7.509, 5.48, 19.105], [-1.567, 9.263, 20.927], [-0.487, 6.02, 20.925], [2.757, 7.102, 20.925], [-4.809, 8.184, 20.927], [-3.73, 4.939, 20.926], [-2.65, 1.698, 20.924], [0.594, 2.78, 20.925], [-6.972, 3.86, 20.928], [-4.811, 2.777, 20.928], [0.594, 8.182, 20.925], [-0.486, 0.618, 20.926], [-3.728, 10.345, 20.929], [-2.648, 7.101, 20.927], [-1.569, 3.859, 20.926], [1.676, 4.941, 20.926], [-5.891, 6.022, 20.928], [-2.106, 10.884, 22.747], [-1.025, 7.641, 22.746], [2.214, 8.725, 22.742], [-5.349, 9.807, 22.744], [-4.268, 6.561, 22.744], [-3.19, 3.316, 22.746], [0.053, 4.402, 22.746], [-7.513, 5.484, 22.745], [-4.27, 11.967, 22.75], [-3.186, 8.72, 22.75], [0.053, 9.8, 22.752], [1.133, 6.561, 22.75], [-6.432, 7.644, 22.748], [-5.35, 4.398, 22.75], [-2.111, 5.477, 22.753], [-1.03, 2.239, 22.749], [-3.726, 10.339, 24.561], [-2.649, 7.096, 24.568], [0.594, 8.182, 24.573], [1.678, 4.941, 24.566], [-5.887, 6.025, 24.561], [-4.809, 2.775, 24.57], [-1.574, 3.858, 24.57], [-0.49, 0.622, 24.562], [-6.968, 3.862, 24.562], [-1.566, 9.255, 24.572], [-2.65, 1.694, 24.573], [2.753, 7.105, 24.564], [-4.806, 8.18, 24.562], [-3.732, 4.936, 24.567], [-0.491, 6.019, 24.571], [0.597, 2.784, 24.564]]}, "structure_relaxed_in_r2scan": {"lattice_angstrom": [[4.324, 8.647, 0.0], [-8.647, 4.324, 0.0], [-2.022, -2.245, 42.851]], "species": ["V", "V", "V", "V", "Ni", "V", "V", "V", "V", "Ni", "Ni", "Ni", "Ni", "Ni", "Ni", "Ni", "Ni", "Ni", "Ni", "Ni", "Ni", "Ni", "Ni", "Ni", "Ni", "Ni", "Ni", "Ni", "Ni", "Ni", "Ni", "Ni", "Te", "Te", "Te", "Te", "Zn", "Zn", "Zn", "Te", "Zn", "Zn", "Te", "Te", "Te", "Te", "Te", "Zn", "Zn", "Zn", "Zn", "Zn", "Te", "Te", "Te", "Te", "Te", "Zn", "Zn", "Zn", "Zn", "Zn", "Te", "Te", "Te", "Te", "Te", "Zn", "Zn", "Zn", "Zn", "Zn", "Te", "Te", "Te", "Te", "Te", "Zn", "Zn", "Zn", "Zn", "Zn", "Te", "Te", "Te", "Te", "Te", "Zn", "Zn", "Zn", "Zn", "Zn", "Te", "Te", "Te", "Te", "Te", "Zn", "Zn", "Zn", "Zn", "Zn", "Te", "Te", "Te", "Te", "Te", "Zn", "Zn", "Zn", "Te", "Te", "Te", "Te", "Te", "Te", "Zn", "Zn", "Ni", "Ni", "Ni", "Ni", "Ni", "Ni", "Ni", "Ni", "Ni", "Ni", "Ni", "Ni", "Ni", "Ni", "Ni", "Ni", "Ni", "Ni", "Ni", "Ni", "Ni", "V", "Ni", "V", "Ni", "V", "Ni", "V", "V", "V", "V", "V", "Ni", "Ni", "Ni", "Ni", "Ni", "Ni", "Ni", "Ni", "Ni", "Ni", "Ni", "Ni", "Ni", "Ni", "Ni", "Ni", "Ni", "Ni", "Ni", "Ni", "Ni", "Ni", "Ni", "Ni", "V", "V", "V", "V", "V", "V", "V", "V", "Ni", "Ni", "Ni", "Ni", "Ni", "Ni", "Ni", "Ni", "Ni", "Ni", "Ni", "Ni", "Ni", "Ni", "Ni", "Ni", "Ni", "Ni", "Ni", "Ni", "Ni", "Ni", "Ni", "Ni", "V", "V", "V", "V", "V", "V", "V", "V", "Ni", "Ni", "Ni", "Ni", "Ni", "Ni", "Ni", "Ni", "Ni", "Ni", "Ni", "Ni", "Ni", "Ni", "Ni", "Ni"], "cartesian_positions_angstrom": [[-4.411, 4.476, -16.511], [2.069, 6.651, -16.51], [-5.507, 7.732, -16.488], [-3.324, 12.073, -16.479], [-6.578, 5.57, -16.463], [-2.251, 8.804, -16.463], [1.017, 9.881, -16.454], [-1.173, 5.53, -16.452], [-0.086, 2.319, -16.459], [-3.313, 6.669, -16.424], [-4.38, 9.891, -16.421], [0.993, 4.486, -16.44], [-1.166, 10.929, -16.417], [3.152, 8.806, -16.436], [-0.129, 7.723, -16.413], [-2.245, 3.395, -16.418], [-5.018, 6.096, -14.775], [-6.018, 3.989, -14.744], [-6.04, 9.379, -14.732], [0.451, 6.062, -14.71], [-8.181, 5.031, -14.701], [-3.829, 2.858, -14.698], [-4.966, 11.566, -14.706], [1.535, 8.245, -14.705], [-7.112, 7.211, -14.693], [-2.813, 4.99, -14.689], [-2.789, 10.469, -14.637], [-3.898, 8.283, -14.635], [-1.733, 7.153, -14.623], [-0.623, 9.33, -14.629], [-1.714, 1.748, -14.636], [-0.633, 3.936, -14.638], [-3.57, 6.492, -12.879], [-1.064, 11.127, -12.879], [-4.528, 10.038, -12.846], [0.017, 7.564, -12.828], [-2.344, 3.476, -12.806], [1.203, 4.721, -12.817], [2.866, 8.53, -12.704], [0.183, 2.145, -12.613], [-6.681, 6.47, -10.522], [-2.241, 6.546, -10.456], [2.248, 8.733, -10.066], [2.096, 4.599, -10.012], [-2.199, 4.072, -10.034], [-6.473, 4.088, -9.875], [-2.159, 8.952, -9.872], [0.088, 8.635, -8.5], [4.284, 8.648, -8.451], [-0.008, 4.291, -8.411], [-4.353, 4.274, -8.361], [-4.299, 8.72, -8.364], [0.031, 10.761, -6.858], [-4.329, 6.496, -6.91], [-4.344, 10.853, -6.841], [0.002, 2.152, -6.876], [-0.01, 6.482, -6.914], [2.162, 6.486, -5.35], [-2.162, 2.162, -5.35], [-2.162, 6.486, -5.35], [-2.162, 10.809, -5.35], [-6.486, 6.486, -5.35], [2.162, 8.647, -3.822], [-2.162, 4.324, -3.822], [-2.162, 8.647, -3.822], [-6.486, 4.324, -3.822], [-6.486, 8.647, -3.822], [-4.324, 8.647, -2.293], [0.0, 0.0, -2.293], [0.0, 4.324, -2.293], [0.0, 8.647, -2.293], [-4.324, 4.324, -2.293], [-4.324, 10.809, -0.764], [0.0, 2.162, -0.764], [0.0, 6.486, -0.764], [0.0, 10.809, -0.764], [-4.324, 6.486, -0.764], [-2.162, 6.486, 0.764], [-2.162, 10.809, 0.764], [-6.486, 6.486, 0.764], [2.162, 6.486, 0.764], [-2.162, 2.162, 0.764], [-2.162, 8.647, 2.293], [-6.486, 4.324, 2.293], [-6.486, 8.647, 2.293], [2.162, 8.647, 2.293], [-2.162, 4.324, 2.293], [0.0, 4.324, 3.822], [0.0, 8.647, 3.822], [-4.324, 4.324, 3.822], [-4.324, 8.647, 3.822], [-8.647, 4.324, 3.822], [0.0, 6.486, 5.35], [0.0, 10.809, 5.35], [-4.324, 6.486, 5.35], [-4.324, 10.809, 5.35], [0.0, 2.162, 5.35], [-6.479, 6.316, 6.794], [2.165, 6.587, 6.896], [-2.168, 2.234, 6.927], [-2.164, 6.535, 6.894], [-2.177, 10.775, 6.896], [2.146, 4.252, 8.205], [-2.323, 4.389, 8.386], [-6.141, 4.282, 8.422], [-2.046, 8.662, 8.479], [2.009, 8.674, 8.746], [-8.501, 4.486, 9.128], [-0.062, 4.393, 9.58], [-4.333, 8.459, 9.611], [-4.265, 6.582, 11.786], [-7.792, 5.626, 11.799], [-5.527, 9.928, 11.809], [-0.79, 7.472, 11.838], [-2.1, 10.884, 11.853], [-3.014, 3.186, 11.852], [2.166, 8.723, 11.874], [0.066, 4.421, 11.932], [-5.93, 6.038, 13.606], [-2.612, 7.095, 13.607], [-7.0, 3.893, 13.621], [-3.75, 10.349, 13.638], [-1.542, 9.238, 13.638], [-3.714, 4.918, 13.633], [-4.823, 8.211, 13.622], [-4.793, 2.776, 13.652], [-0.534, 0.625, 13.714], [1.664, 4.942, 13.749], [-2.646, 1.662, 13.736], [0.621, 8.167, 13.729], [0.565, 2.807, 13.752], [2.742, 7.13, 13.721], [-1.552, 3.852, 13.747], [-0.465, 5.984, 13.774], [-4.273, 6.567, 15.356], [-2.119, 10.89, 15.38], [-7.489, 5.464, 15.423], [-1.058, 7.656, 15.43], [-5.314, 9.796, 15.431], [-5.356, 4.406, 15.472], [-3.222, 3.323, 15.434], [-3.185, 8.72, 15.471], [0.056, 4.391, 15.462], [-6.429, 7.643, 15.493], [2.217, 8.72, 15.456], [-2.117, 5.474, 15.503], [-4.271, 11.973, 15.493], [0.05, 9.8, 15.506], [-1.033, 2.234, 15.532], [1.138, 6.557, 15.532], [0.586, 8.181, 17.291], [1.685, 4.935, 17.29], [-3.722, 10.342, 17.275], [-2.656, 7.102, 17.271], [-1.579, 3.859, 17.291], [-0.48, 0.613, 17.291], [-5.886, 6.02, 17.271], [-4.821, 2.781, 17.274], [-2.658, 1.698, 17.292], [2.764, 7.098, 17.291], [-6.968, 3.858, 17.274], [-1.575, 9.265, 17.274], [-0.494, 6.022, 17.289], [0.6, 2.772, 17.29], [-4.802, 8.179, 17.271], [-3.74, 4.943, 17.27], [0.047, 9.804, 19.103], [1.136, 6.559, 19.103], [-4.266, 11.964, 19.104], [-3.188, 8.722, 19.101], [-2.114, 5.48, 19.102], [-1.028, 2.237, 19.103], [-6.428, 7.64, 19.102], [-5.353, 4.4, 19.102], [-2.109, 10.885, 19.116], [-1.033, 7.641, 19.118], [2.215, 8.722, 19.121], [-5.344, 9.801, 19.119], [-4.271, 6.56, 19.116], [-3.197, 3.319, 19.118], [0.054, 4.398, 19.118], [-7.509, 5.479, 19.12], [-1.569, 9.262, 20.93], [-0.488, 6.018, 20.926], [2.757, 7.101, 20.928], [-4.809, 8.182, 20.93], [-3.732, 4.938, 20.93], [-2.651, 1.696, 20.927], [0.594, 2.78, 20.929], [-6.972, 3.858, 20.932], [-4.813, 2.776, 20.93], [0.593, 8.18, 20.927], [-0.486, 0.616, 20.929], [-3.727, 10.344, 20.93], [-2.65, 7.1, 20.929], [-1.57, 3.858, 20.928], [1.675, 4.94, 20.928], [-5.891, 6.021, 20.931], [-2.106, 10.882, 22.764], [-1.028, 7.638, 22.758], [2.214, 8.724, 22.757], [-5.349, 9.804, 22.758], [-4.269, 6.56, 22.761], [-3.192, 3.315, 22.758], [0.051, 4.401, 22.762], [-7.512, 5.484, 22.758], [-4.269, 11.967, 22.747], [-3.189, 8.718, 22.749], [0.052, 9.799, 22.747], [1.133, 6.56, 22.745], [-6.429, 7.642, 22.747], [-5.35, 4.399, 22.75], [-2.113, 5.478, 22.75], [-1.03, 2.24, 22.744], [-3.726, 10.336, 24.568], [-2.652, 7.093, 24.579], [0.594, 8.181, 24.572], [1.678, 4.94, 24.571], [-5.887, 6.028, 24.573], [-4.807, 2.774, 24.574], [-1.577, 3.857, 24.573], [-0.489, 0.622, 24.56], [-6.967, 3.864, 24.568], [-1.565, 9.252, 24.578], [-2.652, 1.694, 24.571], [2.754, 7.103, 24.562], [-4.805, 8.179, 24.575], [-3.735, 4.938, 24.575], [-0.494, 6.021, 24.572], [0.596, 2.784, 24.567]]}}], "notes_on_the_results": {"notes": ["in cells 1 and 2 the two interfaces together are rich in the semiconductor's anions, as the search could choose among a face's endings and add atoms; a real contact with fewer to draw on could have another barrier", "the search could add or remove atoms at the chemical potentials given, as if from a reservoir, and the interface energy includes what that gained; had the two crystals been their only source, with pure elements left over, the same cells would give 1.70 J/m², or less if those elements reacted in turn", "the calculated gap is 0.2 to 0.4 eV narrower than the measured one"]}, "run_times": ["structure search with the learned potential PET-MAD, 3 runs (213 to 236 atoms): 924 to 1,265 s each on 16 vCPUs (Intel Xeon).", "r²SCAN relaxation in our DFT code, 2 runs (230 to 236 atoms): 330 to 467 s each on 60 vCPUs (AMD EPYC).", "r²SCAN single point in our DFT code (236 atoms): 3,602 s on 60 vCPUs (Intel Xeon).", "r²SCAN single point in our DFT code (230 atoms): 546 s on 60 vCPUs (AMD EPYC)."]}